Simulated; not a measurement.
{"formula": "Ca2Rh5InSi2", "space_group": "P4/mbm", "property": "optical response and colour of a metal", "method": {"name": "r²SCAN", "program": "dft", "known_error": "In our tests on 21 metals, its reflectance near 633 nm missed the measured one by 4 percentage points in the median, but by 19 to 28 in copper, TiN and AuAl₂, and in an earlier test by 38 in VN."}, "notes": ["The spectrum is that of independent particles, without local fields or spin–orbit coupling. The free electrons' damping isn't calculated, but taken as 0.1 eV. The transitions between bands are smeared by 0.1 eV, and their lifetimes, which would smooth peaks and dips, are left out.", "A reflectance is a flat surface's at normal incidence, and the colour is that of its mirror reflection in daylight. They and ε are means over polarisations. The film is free-standing and has that mean ε, and the sunlight is AM1.5G. The sphere is far smaller than the wavelength, and a value for a range is a mean over photon energy.", "The lowest plasmon is taken as the first energy at which ε₁ rises through zero with an ε₂ under 2, or under 5 if that zero is sharp. The strongest peak of energy loss can lie far higher. Over 8 eV ε₁ often grazes zero, so the plasmon can be many eV wide, and another zero could have counted. Its energy hasn't been tested against measurement."], "values": {"unscreened_plasma_energy_of_free_electrons_eV": 3.09, "least_unscreened_plasma_energy_over_polarisations_eV": 2.25, "polarisation_of_plasmon_and_onset": "along c", "lowest_plasmon_eV": 12.96, "interband_onset_eV": null, "reflectance_percent": {"450 nm": 45, "550 nm": 52, "633 nm": 57, "650 nm": 57}, "permittivity_at_633_nm": {"ε1": -3.7, "ε2": 20}, "interband_ε2": {"0.5 eV": 44, "0.75 eV": 27, "1 eV": 36, "1.25 eV": 27, "1.5 eV": 21, "2 eV": 19, "3 eV": 9.4, "5 eV": 6.9}, "plasmonic_quality_−ε1/ε2_at_633_nm": 0.18, "colour_CIELAB": {"L*": 78, "a*": 2, "b*": 8, "C*": 8}, "sunlight_absorbed_by_an_opaque_piece_percent": 46, "daylight_through_a_10_nm_film_percent": 30, "width_of_hyperbolic_range_eV": 0.0, "absorption_of_a_small_sphere_in_water_um2_per_um3": {"400 to 700 nm": 20, "700 to 1350 nm": 5.4}, "mean_interband_ε2_from_800_to_2500_nm": 30}, "structure": {"cell": {"a": 9.995, "c": 3.311}, "sites": [["Ca", "4g", 0.1743, 0.6743, 0], ["Rh", "2c", 0, 0.5, 0.5], ["Rh", "8j", 0.0694, 0.217, 0.5], ["In", "2a", 0, 0, 0], ["Si", "4g", 0.376, 0.876, 0]], "relaxed_in": "r²SCAN", "starting_structure": "a calculated one from the Alexandria database"}, "ground_state": {"method": "r²SCAN", "program": "dft", "energy_above_hull_meV_per_atom": 0, "magnetic_order": "none"}, "notes_on_the_results": {"notes": ["The free electrons' plasma energy is 3.09 eV (2.3 across c and 4.3 along c). The plasmon is given for light polarised along c, where the crystal conducts best. That polarisation's ε₁ first rises through zero at 0.78 eV, but with an ε₂ of 25 that is too damped to count as a plasmon. The lowest zero that is sharp, or has little loss, is the plasmon at 12.96 eV.", "Up to 8 eV, the mean ε₂ of the transitions between bands has local peaks of 8.8 at 4.4 eV and 8.8 at 5.5 eV. For light polarised along c, the ε₂ of the transitions between bands is already over 1 at 0.3 eV, the lowest energy that is looked at, so no onset is given. A clear window, in which it stays under 1 just above the plasmon, is looked for only where the plasmon lies under 5 eV.", "At 633 nm, depending on the polarisation, it reflects 55% across c and 63% along c, a contrast of 8 points.", "Between 0.5 and 5 eV, a small sphere of it in water absorbs with its most prominent peak at 3.32 eV, where its cross-section for each volume is 39 μm² per μm³ and ε is −0.23 + 6.9i for the polarisation that absorbs most. By 5 eV that cross-section has risen further, to 47. The sphere's plasmon needs ε₁ near −3.5 and a small ε₂.", "From 7.34 eV to 8 eV, the highest that is looked at, ε₁ is negative for one polarisation and positive for another, and that is the widest of several such stretches. But to count as hyperbolic it has to be larger in size than ε₂ in both, and no such range is 0.05 eV wide. Within that stretch it comes nearest at 7.84 eV, where ε is 0.62 + 4.3i across c and −1.6 + 3.8i along c."]}, "run_times": {"this_property": ["r²SCAN single point with independent-particle optics (20 atoms, 162 k-points, 298 bands, k·p interpolation between the k-points): 5.4 min on 4 vCPUs (AMD EPYC)."]}}